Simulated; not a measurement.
{"formula": "AlN", "space_group": "P6_3mc", "property": "the optical frequencies, with the atoms that move in each", "method": {"name": "lattice dynamics at Γ, starting from the crystal as relaxed in revTPSS", "program": "VASP 6.6.1", "run_in": "revTPSS", "as_run": ["VASP calculated the vibrations at Γ from displacements in revTPSS, for the relaxed crystal."], "in_general": "The harmonic frequencies at the zone centre of the primitive cell are calculated in the ground state's own method and magnetic order, for a metal or an insulator. They leave out the longitudinal shift, anharmonicity and the rest of the zone, so they can't show that a crystal is stable. Against 15 or more crystals' measurements, r²SCAN's and HSE06's highest frequency was typically 2 or 3% off, more if soft. Our DFT code gives the force constants, or VASP the forces on displaced atoms, from which our own scripts take them. The scripts impose the crystal's symmetry and the acoustic sum rule, and find the modes."}, "notes": ["VASP calculated the vibrations at Γ from displacements in revTPSS, for the relaxed crystal."], "structure": {"cell": {"a": 3.117, "c": 4.994}, "sites": [["Al", "2b", "1/3", "2/3", 0], ["N", "2b", "1/3", "2/3", 0.3817]], "relaxed_in": "revTPSS", "starting_structure": "a measured one from the Crystallography Open Database"}, "values": {"lowest_optical_vibration_at_Γ_in_cm⁻¹": 234, "highest_vibration_at_Γ_without_the_longitudinal_shift_in_cm⁻¹": 715}, "notes_on_the_results": {"notes": ["Optical vibrations at Γ in cm⁻¹, each with the element that has the largest share of its kinetic energy: 234 (×2, 71% Al), 542 (100% Al), 603 (66% N), 649 (×2, 71% N), 659 (×2, 66% N), 715 (100% N). In a polar crystal these are the transverse frequencies.", "Each element's frequency in cm⁻¹, if one of its atoms moved in every primitive cell, all in step, with the other atoms held, as a root mean square over sites and directions: Al 416 and N 570. That leaves out the forces between an atom and its own copies, the nearest 3.1 Å away, so an atom that moved alone could be far faster. The root mean square of all the frequencies at Γ, with the three acoustic ones as zero, is 499 cm⁻¹."]}, "run_times": {"this_calculation": ["VASP, revTPSS forces in one displaced cell for Γ phonons, 4 runs (4 atoms, 320 k-points): 15 to 33 s each on 16 vCPUs, summing to 89 s."]}}